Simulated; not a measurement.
{"formula": "TiFeIn5", "space_group": "P4/mmm", "property": "plasma frequency and Fermi velocity", "method": {"name": "r²SCAN", "program": "The DFT code and BoltzTraP2 26.3.1", "known_error": "In our tests on 28 metals, its plasma frequencies missed the measured ones by 13% in the median and were mostly too high, most of all in the magnets Fe and FeSn, at 1.7 and 2.6 times the measured."}, "notes": ["BoltzTraP2 interpolated the bands from 444 irreducible k-points. The sums over the Fermi surface are at 300 K, without spin–orbit coupling. The plasma frequency is Drude's, unscreened. All electrons are taken to have one mean free path λ, which isn't calculated. Correlations that make electrons heavier are left out.", "These are the figures of the magnetic order that is given, and can change much with that order.", "The remaining notes are on the crystal's structure and ground state.", "r²SCAN puts the magnetic metals Cr, Fe and Co too low in energy beside many of their compounds, so one that has been made can seem unstable, most of all where that element is among its competing phases.", "r²SCAN can give a metal moments that are too large, or that the real one lacks, and can choose the wrong order."], "caution": "The crystal's structure or ground state is in some doubt; see the notes after the results.", "values": {"plasma_frequency_eV": 2.82, "rms_fermi_velocity_1e5_m_per_s": 3.64, "resistivity_times_mean_free_path_1e-16_ohm_m2": 23.8, "lowest_plasma_frequency_eV": 2.63, "highest_plasma_frequency_eV": 3.15, "resistivity_times_mean_free_path_along_best_axis_1e-16_ohm_m2": 20.3, "resistivity_times_mean_free_path_along_worst_axis_1e-16_ohm_m2": 26.1}, "structure": {"cell": {"a": 4.463, "c": 7.301}, "sites": [["Ti", "1a", 0, 0, 0], ["Fe", "1b", 0, 0, 0.5], ["In", "1c", 0.5, 0.5, 0], ["In", "4i", 0, 0.5, 0.2927]], "relaxed_in": "r²SCAN", "starting_structure": "a guess, made by putting other elements into a known structure and scaling its cell"}, "ground_state": {"method": "r²SCAN", "program": "dft", "energy_above_hull_meV_per_atom": 130, "magnetic_order": "antiferromagnetic"}, "notes_on_the_results": {"notes": ["The plasma frequency is 2.63 eV in the ab plane and 3.15 along c, with a root mean square of 2.82. On their own k-mesh, these sums have 0.48 states per eV and atom at the Fermi level.", "The resistivity times λ is 26.1 × 10⁻¹⁶ Ω m² in the ab plane and 20.3 along c, with a harmonic mean of 23.8.", "The remaining notes are on the crystal's structure and ground state.", "In its magnetic order, a distortion shifts atoms by up to 0.02 Å, which is averaged out in the structure that is given."]}, "run_times": {"this_property": ["r²SCAN single point with band energies, 7 runs (14 atoms, 392 k-points, spin-polarised): from 27 s (bands at 34 k-points) to 2.8 min (bands at 320 k-points) on 16 vCPUs (AMD EPYC), summing to 11 min.", "BoltzTraP2, band interpolation and Boltzmann transport, 4 runs (14 atoms, 14 bands): from 4 s (34 irreducible k-points) to 6 s (444 irreducible k-points) on 4 vCPUs (Intel Xeon), summing to 19 s.", "Together these used 2.9 vCPU-hours."]}}